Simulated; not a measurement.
{"reaction": "Se(NMe2)2 + NH3 → Se(NH2)(NMe2) + HNMe2", "what": "Exchange of NMe2 in bis(dimethylamido)selenium with NH3, in the gas", "ligands": {"NMe2": "dimethylamido", "NH2": "amido"}, "about": "Each species is calculated as one uncharged molecule in vacuum, in its lowest form found, whatever its form in a real solid, liquid or vapour. Molecules are chosen to fill series, and some have never been made.", "series": ["Exchange of NMe2 in M(NMe2)2 with NH3, in the gas", "Exchange of X in SeX2 with NH3, in the gas"], "method": {"program": "The DFT code, in Gaussian basis sets, with all electrons and scalar relativity (X2C).", "structures": "Shapes, conformers and spins were searched with the learned potential OrbMol-v2. The lowest few of each spin were then relaxed in PBE0-D3(BJ), which also gave the harmonic vibrations. That used x2c-TZVPPall on C and H, and the energies' basis on other atoms.", "energies": "Single points on those structures, each with a search for lower electronic states, in x2c-TZVPPall (quadruple zeta from K on) with added diffuse functions, and with no counterpoise correction. Open shells are unrestricted, and so is a singlet where that lowers it. Each species has the spin that is lowest in ωB97M-V, which is the main method. ωB97M(2) is a double hybrid.", "CCSD(T)": "On restricted Hartree–Fock orbitals, in x2c-TZVPPall, plus MP2's change on going to x2c-QZVPPall with added diffuse functions. Hf to Hg instead have cc-pwCVTZ-PP and cc-pwCVQZ-PP, with core potentials. The valence is correlated, with any shells just under it, and the rest is frozen. It isn't extrapolated to a complete basis.", "thermal_terms": "An ideal gas at 1 bar, of rigid rotors with PBE0-D3(BJ)'s unscaled harmonic vibrations. The entropy of modes under about 100 cm⁻¹ is damped by Grimme's formula. Only one conformer counts, so entropies and free energies of floppy molecules are rough. All the methods share these terms, and the spin–orbit shift.", "charges_and_bond_orders": "Intrinsic charges and spin populations come from the DFT code's own form of intrinsic atomic orbitals, and bond orders are Wiberg–Mayer indices in similar orbitals.", "spin_orbit_coupling": "Only degenerate radicals' first-order lowering is counted, from their PBE0 orbitals, or for a free atom from the DFT code's built-in PBE atom."}, "check_against_measurements": "This reaction counts as unchecked, as the check had too few cases like it. On 30 measured exchange enthalpies (nearly all the mean, per ligand, of replacing all of a centre's halides, methyls or hydrides with HF or water), ωB97M-V is off by a mean of 5 kJ/mol (11%), and passes the marks that were set beforehand.", "check_of_the_search": "Of 139 random reactions that were searched again, with 2.5 times the effort and other random starts, 0 of 263 species and 2 of 32 saddles came out over 4 kJ/mol lower. The largest fall in a barrier was 41 kJ/mol (13%). The reaction enthalpies moved by a mean of 0.1 kJ/mol (0.04%). That leaves out 1 whose repeat hadn't ended.", "products_less_reactants": {"enthalpy_at_298_K_kJ_per_mol": {"ωB97M-V": 14.9, "PBE0-D3(BJ)": 15.6, "r²SCAN-D4": 16.4, "ωB97M(2)": 18.0, "CCSD(T)": 19.1}, "agreement": "The 5 values agree on its sign. They span 4 kJ/mol, or 28% of ωB97M-V's.", "its_parts_kJ_per_mol": {"ωB97M-V electronic energy": 12.5, "spin–orbit shift": 0.0, "PBE0-D3(BJ) zero-point energy": 6.1, "heating to 298 K": -3.7}, "PBE0-D3(BJ)_entropy_at_298_K_J_per_mol_K": 28, "ωB97M-V_Gibbs_energy_at_1_bar_kJ_per_mol": {"298 K": 7, "500 K": 0, "700 K": -6}, "D3(BJ)_dispersion's_part_of_PBE0's_value_kJ_per_mol": 7.7}, "barrier": {"path": "One step, in the reactant's spin, in which one molecule of the co-reactant binds to the centre, and passes a hydrogen to the leaving ligand's donor atom. No other mechanism was searched, and one may be faster. Any complex of the two reactants isn't calculated here. Where a Lewis acid meets a base such as NH3 or H2O, the barrier from their complex can be higher by 100 kJ/mol or more.", "search": "It's the lowest found in 24 tries with the learned potential OrbMol-v2, refined in ωB97M-V. It was followed downhill to both sides in ωB97M-V too.", "check_against_measurements": "This kind of step is unchecked, as the check had no such case. A check on 9 measured activation energies (of β-hydride elimination from alkyls of B, Al and Ga, and of the decay of SiH4, Si2H6 and GeH4) missed its marks, as only 5 gave a saddle in PBE0. With ωB97M-V added for such saddles, 9 of the same cases give one, and ωB97M-V is off by a mean of 10 kJ/mol (6.3%), and most on Si2H6, whose saddle lies under its products. Its changes between like molecules are 83% off, and too few are clear for a verdict.", "notes": ["PBE0-D3(BJ) gave no saddle here that could be followed down to both sides, so for this barrier the structures and vibrations of the saddle and the reactants are ωB97M-V's."], "from_the_separate_reactants_to_the_saddle_without_tunnelling": {"enthalpy_at_298_K_kJ_per_mol": {"ωB97M-V": 140.3, "PBE0-D3(BJ)": 125.9, "r²SCAN-D4": 116.6, "ωB97M(2)": 138.4, "CCSD(T)": 135.3}, "agreement": "The 5 values agree on its sign. They span 24 kJ/mol, or 17% of ωB97M-V's.", "its_parts_kJ_per_mol": {"ωB97M-V electronic energy": 142.1, "spin–orbit shift": 0.0, "ωB97M-V zero-point energy": 3.9, "heating to 298 K": -5.7}, "ωB97M-V_entropy_at_298_K_J_per_mol_K": -160, "ωB97M-V_Gibbs_energy_at_1_bar_kJ_per_mol": {"298 K": 188, "500 K": 220, "700 K": 252}, "D3(BJ)_dispersion's_part_of_PBE0's_value_kJ_per_mol": -10.2}, "saddle_in_ωB97M-V_with_PBE0's_charges_and_orders": {"imaginary_wavenumber_cm⁻¹": 212, "breaking": [{"bond": "N–H", "length_Å": 1.585, "order": 0.24}, {"bond": "Se–N", "length_Å": 1.96, "order": 0.74}], "forming": [{"bond": "N–H", "length_Å": 1.088, "order": 0.62}, {"bond": "Se–N", "length_Å": 2.255, "order": 0.43}], "moving_hydrogen's_intrinsic_charge_e": 0.32, "centre's_intrinsic_charge_e": 0.44, "atoms_Å": "Se 0.000 0.000 0.000; C 1.024 2.257 -1.457; N -0.002 1.902 -0.473; C -1.327 2.408 -0.841; H 0.802 1.753 -2.395; H 1.021 3.337 -1.608; H 1.995 1.941 -1.084; H -1.268 3.484 -1.008; H -2.021 2.198 -0.032; H -1.654 1.910 -1.751; C 0.496 -1.143 -2.547; N -0.508 -0.352 -1.853; C -1.809 -0.995 -1.943; H 0.229 -1.245 -3.604; H 1.469 -0.656 -2.488; H 0.607 -2.160 -2.140; H -2.563 -0.398 -1.431; H -1.828 -2.004 -1.502; H -2.107 -1.095 -2.991; N 0.555 1.208 1.821; H 0.282 2.122 0.554; H -0.097 1.062 2.583; H 1.472 0.961 2.172"}}, "rates": {"method": "Transition-state theory for this one path, with no tunnelling or recrossing, for a free precursor molecule in 100 Pa of the co-reactant. It's capped where the step or its reverse would outrun the collisions of hard spheres 5 Å across. Where the two bind by over about 90 kJ/mol, most of the precursor can be held as their complex, and reacts more slowly than this. It's the forward rate alone, in the high-pressure limit, so a small molecule at a reactor's pressure can be far slower, and a surface far faster. The rates aren't checked against measurements, and an error of 10 kJ/mol changes one 8-fold at 300 °C. The methods share their entropies, whose error can be tenfold too, and isn't in the spread.", "200 °C": {"log10_of_the_rate_per_s": {"ωB97M-V": -13.9, "PBE0-D3(BJ)": -12.3, "r²SCAN-D4": -11.2, "ωB97M(2)": -13.6, "CCSD(T)": -13.3}, "spread_across_methods_in_powers_of_ten": 2.6, "in_ωB97M-V": {"set_by": "the saddle", "ΔH_kJ_per_mol": 141, "log10_of_the_prefactor_of_exp(−ΔH/RT)_per_s": 1.7}}, "300 °C": {"log10_of_the_rate_per_s": {"ωB97M-V": -11.1, "PBE0-D3(BJ)": -9.7, "r²SCAN-D4": -8.9, "ωB97M(2)": -10.9, "CCSD(T)": -10.6}, "spread_across_methods_in_powers_of_ten": 2.2, "in_ωB97M-V": {"set_by": "the saddle", "ΔH_kJ_per_mol": 141, "log10_of_the_prefactor_of_exp(−ΔH/RT)_per_s": 1.8}}, "400 °C": {"log10_of_the_rate_per_s": {"ωB97M-V": -9.1, "PBE0-D3(BJ)": -8.0, "r²SCAN-D4": -7.2, "ωB97M(2)": -8.9, "CCSD(T)": -8.7}, "spread_across_methods_in_powers_of_ten": 1.8, "in_ωB97M-V": {"set_by": "the saddle", "ΔH_kJ_per_mol": 142, "log10_of_the_prefactor_of_exp(−ΔH/RT)_per_s": 1.9}}}, "species": [{"species": "Se(NMe2)2", "name": "bis(dimethylamido)selenium", "formula": "C4H12N2Se", "spin": "singlet", "starts_relaxed": {"by the learned potential": 32, "by DFT, until clearly higher": 1}, "in_PBE0-D3(BJ)": {"bonds_to_the_centre": [{"ligand": "NMe2", "count": 2, "distances_Å": {"Se–N": 1.828}, "bond_order": 0.93, "relaxed_force_constant_N_per_m": 272, "ligand's_intrinsic_charge_e": -0.22}], "angles_degrees": {"N–Se–N": [110]}, "centre's_charge_e": {"intrinsic": 0.43, "Bader": 0.74}, "dipole_moment_D": 1.86, "highest_filled_level_eV": -6.14, "orbital_gap_eV": 5.87, "zero_point_energy_kJ_per_mol": 432.1, "entropy_at_298_K_J_per_mol_K": 402, "strongest_harmonic_infrared_bands_[cm⁻¹,km/mol]": [[975, 83], [1243, 62], [2980, 82], [2986, 182], [3046, 201]], "atoms_Å": "Se 0.000 0.000 0.000; C 0.972 2.182 -1.487; N -0.054 1.736 -0.572; C -1.347 2.326 -0.830; H 0.740 1.948 -2.537; H 1.084 3.268 -1.407; H 1.923 1.717 -1.232; H -1.276 3.415 -0.739; H -2.071 1.966 -0.100; H -1.727 2.102 -1.838; C 0.485 -1.302 -2.447; N -0.455 -1.129 -1.364; C -1.834 -1.159 -1.793; H 0.396 -0.525 -3.220; H 1.503 -1.290 -2.059; H 0.310 -2.270 -2.930; H -2.492 -1.043 -0.932; H -2.048 -2.123 -2.265; H -2.073 -0.371 -2.523"}}, {"species": "NH3", "name": "ammonia", "formula": "H3N", "smiles": "N", "spin": "singlet"}, {"species": "Se(NH2)(NMe2)", "name": "amido(dimethylamido)selenium", "formula": "C2H8N2Se", "spin": "singlet", "starts_relaxed": {"by the learned potential": 32, "by DFT, until clearly higher": 2}, "in_PBE0-D3(BJ)": {"bonds_to_the_centre": [{"ligand": "NH2", "count": 1, "distances_Å": {"Se–N": 1.835}, "bond_order": 0.95, "relaxed_force_constant_N_per_m": 265, "ligand's_intrinsic_charge_e": -0.23}, {"ligand": "NMe2", "count": 1, "distances_Å": {"Se–N": 1.833}, "bond_order": 0.94, "relaxed_force_constant_N_per_m": 271, "ligand's_intrinsic_charge_e": -0.21}], "angles_degrees": {"N–Se–N": [108]}, "centre's_charge_e": {"intrinsic": 0.44, "Bader": 0.73}, "dipole_moment_D": 2.34, "highest_filled_level_eV": -6.37, "orbital_gap_eV": 5.86, "zero_point_energy_kJ_per_mol": 285.8, "entropy_at_298_K_J_per_mol_K": 350, "strongest_harmonic_infrared_bands_[cm⁻¹,km/mol]": [[539, 201], [983, 57], [1238, 32], [2970, 142], [3062, 74]], "atoms_Å": "Se 0.000 0.000 0.000; N 0.929 -1.507 0.481; H 0.420 -2.367 0.336; H 1.317 -1.468 1.412; C -1.184 0.422 2.483; N -1.465 0.147 1.091; C -2.474 -0.875 0.920; H -0.798 -0.456 3.024; H -2.105 0.736 2.983; H -0.455 1.227 2.562; H -3.396 -0.562 1.419; H -2.684 -1.014 -0.140; H -2.179 -1.845 1.350"}}, {"species": "HNMe2", "name": "dimethylamine", "formula": "C2H7N", "smiles": "CNC", "spin": "singlet"}], "run_times": ["search over shapes, conformers and spins, with the learned potential OrbMol-v2, 4 runs (4 to 19 atoms): 11 to 105 s each on 4 vCPUs (AMD EPYC).", "PBE0-D3(BJ) relaxations and vibrations, in the DFT code (19 atoms): 194 s on 8 vCPUs (AMD EPYC).", "single points in four functionals, with PBE0's charges and bond orders, in the DFT code, 3 runs (19 to 23 atoms): 99 to 198 s each on 8 vCPUs (AMD EPYC, Intel Xeon).", "PBE0-D3(BJ) relaxations and vibrations, in the DFT code, 3 runs (4 to 13 atoms): 7 to 203 s each on 4 vCPUs (AMD EPYC).", "single points in four functionals, with PBE0's charges and bond orders, in the DFT code, 4 runs (4 to 13 atoms): 7 to 109 s each on 4 vCPUs (AMD EPYC).", "CCSD(T) in a triple-zeta basis, and MP2 in a quadruple-zeta one, in the DFT code, 3 runs (13 to 19 atoms): 62 to 394 s each on 16 vCPUs (AMD EPYC).", "CCSD(T) in a triple-zeta basis, and MP2 in a quadruple-zeta one, in the DFT code, 2 runs (4 atoms): 3 to 4 s each on 4 vCPUs (AMD EPYC).", "CCSD(T) in a triple-zeta basis, and MP2 in a quadruple-zeta one, in the DFT code (10 atoms): 11 s on 8 vCPUs (AMD EPYC).", "search for the saddle point, with the learned potential OrbMol-v2 (23 atoms): 387 s on 4 vCPUs (AMD EPYC).", "PBE0-D3(BJ) saddle search and vibrations, in the DFT code (23 atoms): 911 s on 8 vCPUs (Intel Xeon).", "ωB97M-V saddle search, relaxations and vibrations, in the DFT code (23 atoms): 622 s on 16 vCPUs (AMD EPYC).", "CCSD(T) in a triple-zeta basis, and MP2 in a quadruple-zeta one, in the DFT code (23 atoms): 524 s on 32 vCPUs (AMD EPYC)."]}